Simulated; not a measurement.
{"formula": "YRh5Sb2", "space_group": "Immm", "property": "plasma frequency and Fermi velocity", "method": {"name": "r²SCAN", "program": "The DFT code and BoltzTraP2 26.3.1", "known_error": "In our tests on 28 metals, its plasma frequencies missed the measured ones by 13% in the median and were mostly too high, most of all in the magnets Fe and FeSn, at 1.7 and 2.6 times the measured."}, "notes": ["BoltzTraP2 interpolated the bands from 250 irreducible k-points. The sums over the Fermi surface are at 300 K, without spin–orbit coupling. The plasma frequency is Drude's, unscreened. All electrons are taken to have one mean free path λ, which isn't calculated. Correlations that make electrons heavier are left out."], "values": {"plasma_frequency_eV": 3.34, "rms_fermi_velocity_1e5_m_per_s": 3.45, "resistivity_times_mean_free_path_1e-16_ohm_m2": 16.4, "lowest_plasma_frequency_eV": 2.66, "highest_plasma_frequency_eV": 3.72, "resistivity_times_mean_free_path_along_best_axis_1e-16_ohm_m2": 14.2, "resistivity_times_mean_free_path_along_worst_axis_1e-16_ohm_m2": 23.2}, "structure": {"cell": {"a": 3.87, "b": 7.16, "c": 10.423}, "sites": [["Y", "2a", 0, 0, 0], ["Rh", "2d", 0.5, 0, 0.5], ["Rh", "8l", 0, 0.1964, 0.3676], ["Sb", "4j", 0.5, 0, 0.2535]], "relaxed_in": "r²SCAN", "starting_structure": "a calculated one from the Alexandria database"}, "ground_state": {"method": "r²SCAN", "program": "dft", "energy_above_hull_meV_per_atom": 88, "magnetic_order": "none"}, "notes_on_the_results": {"notes": ["The plasma frequency is 3.72 eV along a, 3.54 along b and 2.66 along c, with a root mean square of 3.34. On their own k-mesh, these sums have 0.64 states per eV and atom at the Fermi level.", "The resistivity times λ is 14.2 × 10⁻¹⁶ Ω m² along b, 14.5 along a and 23.2 along c, with a harmonic mean of 16.4."]}, "run_times": {"this_property": ["r²SCAN single point with band energies (8 atoms, 320 k-points, bands at 98 k-points): 25 s on 4 vCPUs (Intel Xeon).", "r²SCAN single point with band energies, 2 runs (8 atoms, 320 k-points): 5 s (bands at 250 k-points) and 14 s (bands at 320 k-points) on 16 vCPUs.", "BoltzTraP2, band interpolation and Boltzmann transport, 2 runs (8 atoms, 6 bands): 6 s (98 irreducible k-points) and 6 s (250 irreducible k-points) on 4 vCPUs (AMD EPYC).", "Together these used 7.5 vCPU-minutes."]}}